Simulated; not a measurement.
{"material": "Ag on BeTe(110)", "family": "semiconductors under one contact", "design": {"semiconductor": "BeTe", "face": "(110)", "contact": "Ag"}, "name": "Ag on BeTe(110)", "semiconductor": "BeTe", "semiconductor_face": "(110)", "contact": "Ag", "contact_structure": "fcc", "contact_space_group": "Fm-3m", "spin": "none, so any magnetic order is left out", "terminating_element": null, "segregated_element": null, "method": "Periodic cells of alternating semiconductor and contact, each with two interfaces and its own orientation of the contact, which takes the strain. The learned potential PET-MAD chose each cell's endings and arrangement. Our DFT code then relaxed all but the semiconductor's middle in r²SCAN (PAW, 480 eV). A barrier joins r²SCAN's Fermi level to the bulk's HSE06 band edges through the electrostatic potential in that middle, with spin–orbit coupling in the valence edge. It and the interface energy are means of the cell's two interfaces. The interface energy is against the bulk semiconductor and the strained contact, whose strain energy is the learned potential's, at the chemical potentials given, which are in the middle of any range that is left free, and against the pure element for any added atoms. That with no reservoir has each cell at the potentials that favour it least, of those that the two crystals allow. A relaxation has settled once its forces are under 0.12 eV/Å and the next step promises under 0.03 eV, or once they are under 0.35 eV/Å and two steps have gained under 0.03 eV.", "check_against_measurements": {"summary": "The calculated electron barriers were compared with 84 published values, for cleanly laid metals and a few silicides on 16 semiconductors, and their difference between two semiconductors under one contact was 0.42 eV off (root mean square), or 0.38 eV without two partly finished cases. Diamond, SiC, GaN and ZnO were then set aside, as their barriers had been 0.6 to 1.2 eV off in separate checks of changing the contact, and on the other eleven it was 0.30 eV off, against 0.58 eV for predicting none, with barriers that were 0.16 eV too low on average, and nearly 0.4 eV on ZnS, ZnTe and CdTe. The difference between two contacts on one III–V crystal was worse than predicting none, and so was that between two nitrides or other such compounds on Si or Ge. On Ge, counting a later comparison, six of the seven contacts that were calculated under 0.35 eV measure 0.49 to 0.60. The ordered alloys, InAs, GaSb, AlSb, AlP, BP, BAs, BeTe, CdSe, the polar faces of CdS, compound contacts on any of these but Si and Ge, hole barriers, interface energies and the effect of changing the face are unchecked.", "properties": {"electron barrier": {"bar": "missed, with an error in a change of 0.42 eV, against a bar of 0.40 and 1.50 for predicting no change, once two partly finished cases are counted", "least_change_taken_as_resolved": "0.45 eV"}}, "failed": {"a barrier's change between two contacts on one III–V crystal": "an error in a change of 0.22 eV, against a bar of 0.40 and 0.17 for predicting no change", "a barrier's change between two nitrides or other such compounds on Si or Ge": "an error in a change of 0.36 eV, against a bar of 0.40 and 0.26 for predicting no change"}}, "notes": ["every interface is clean and at 0 K; the search lets the outer 3 to 4 Å of each crystal mix, which for a reactive metal can take up most or all of the contact, as that may be only 11 Å thick", "the search is short and can miss the lowest arrangement, and the barriers have no image lowering or band bending", "the k-mesh is shifted to leave out the zone's centre, so states at a band's very edge aren't sampled; a negative barrier means that the Fermi level lies in the band, and its size is rough", "VASP supplied the band edges' small steps from the k-mesh to the true extrema, and the spin–orbit shift"], "caution": "Some of these results are doubtful; see the notes after them.", "electron_barrier_eV": 1.88, "hole_barrier_eV": 0.53, "hse06_band_gap_eV": 2.41, "interface_energy_J_per_m2": 0.78, "interface_energy_with_no_reservoir_J_per_m2": 1.01, "values_are": "means over the cells", "cells_without_a_result": 0, "barrier_standard_error_eV": 0.07, "barrier_standard_error_is": "from the 0.14 eV by which such a contact's cells usually scatter", "chemical_potentials_against_the_elements_eV": {"Be": -0.47, "Te": -0.47, "Ag": 0.0}, "cells": [{"contact_face": "(110)", "contact_strains_percent": [-2.5, -2.5], "area_angstrom2": 45.3, "formula": "Ag40Be24Te28", "electron_barrier_eV": 1.94, "hole_barrier_eV": 0.47, "interface_energy_J_per_m2": 0.71, "k_mesh": [4, 4, 1], "largest_force_eV_per_angstrom": 0.03, "relaxation_settled": true, "thickest_mixed_layer_angstrom": 0.0, "contact_atoms": 40, "contact_atoms_over_3.6_angstrom_from_the_semiconductors": 24, "structure_from_the_learned_potential": {"lattice_angstrom": [[4.002, 5.66, 0.0], [-4.002, 5.66, 0.0], [-1.996, -0.007, 41.943]], "species": ["Ag", "Ag", "Ag", "Ag", "Ag", "Ag", "Ag", "Ag", "Ag", "Ag", "Ag", "Ag", "Ag", "Ag", "Te", "Te", "Te", "Te", "Be", "Be", "Be", "Be", "Te", "Te", "Te", "Te", "Be", "Be", "Te", "Te", "Be", "Be", "Te", "Te", "Be", "Be", "Te", "Te", "Be", "Be", "Te", "Te", "Be", "Be", "Te", "Te", "Be", "Be", "Te", "Te", "Be", "Be", "Te", "Te", "Be", "Be", "Be", "Be", "Te", "Te", "Be", "Be", "Te", "Te", "Te", "Te", "Ag", "Ag", "Ag", "Ag", "Ag", "Ag", "Ag", "Ag", "Ag", "Ag", "Ag", "Ag", "Ag", "Ag", "Ag", "Ag", "Ag", "Ag", "Ag", "Ag", "Ag", "Ag", "Ag", "Ag", "Ag", "Ag"], "cartesian_positions_angstrom": [[-2.009, 6.009, -16.961], [1.994, 6.008, -16.961], [-2.009, 3.167, -16.962], [1.994, 3.167, -16.962], [-0.008, 4.593, -15.536], [-0.008, 10.254, -15.535], [-0.008, 7.419, -15.443], [-0.008, 1.759, -15.442], [1.994, 3.182, -13.96], [-2.011, 3.182, -13.958], [-2.01, 5.997, -13.931], [1.989, 5.997, -13.93], [-0.011, 1.802, -12.398], [-0.013, 7.463, -12.394], [-0.004, 10.258, -12.224], [-0.004, 4.596, -12.223], [2.002, 7.132, -10.019], [-2.0, 7.132, -10.019], [0.001, 11.38, -9.937], [0.001, 5.719, -9.937], [2.002, 8.502, -8.006], [-2.0, 8.501, -8.006], [0.001, 9.903, -8.005], [0.002, 4.242, -8.005], [-2.001, 7.075, -6.004], [2.001, 7.075, -6.004], [-4.002, 5.66, -6.004], [0.0, 5.66, -6.004], [0.0, 9.905, -4.002], [0.0, 4.245, -4.002], [-2.001, 8.49, -4.002], [-2.001, 2.83, -4.002], [-2.001, 7.075, -2.001], [2.001, 7.075, -2.001], [0.0, 0.0, -2.001], [0.0, 5.66, -2.001], [0.0, 9.905, 0.0], [0.0, 4.245, 0.0], [2.001, 2.83, 0.0], [-2.001, 2.83, 0.0], [-2.001, 7.075, 2.001], [2.001, 7.075, 2.001], [-4.002, 5.66, 2.001], [0.0, 5.66, 2.001], [0.0, 9.905, 4.002], [0.0, 4.245, 4.002], [2.001, 2.83, 4.002], [-2.001, 2.83, 4.002], [-2.001, 7.075, 6.004], [2.001, 7.075, 6.004], [-4.002, 5.66, 6.004], [0.0, 5.66, 6.004], [-0.0, 9.906, 8.002], [-0.001, 4.244, 8.001], [-2.003, 8.492, 8.01], [1.999, 8.491, 8.01], [-0.003, 11.33, 10.005], [-0.003, 5.669, 10.005], [1.999, 7.07, 10.008], [-2.003, 7.071, 10.007], [1.998, 8.55, 11.936], [-2.005, 8.55, 11.936], [-0.004, 9.958, 12.019], [-0.004, 4.3, 12.019], [1.997, 7.427, 14.224], [-2.006, 7.428, 14.224], [-2.011, 4.634, 14.394], [1.997, 4.634, 14.396], [-0.007, 3.166, 15.931], [-0.006, 8.826, 15.934], [-0.006, 6.01, 15.959], [-0.005, 0.35, 15.963], [1.996, 4.587, 17.446], [-2.004, 4.588, 17.446], [-2.005, 7.422, 17.538], [1.996, 7.421, 17.538], [-0.003, 0.334, 18.966], [-0.004, 3.176, 18.964], [-0.004, 8.836, 18.964], [-0.003, 5.994, 18.967], [1.998, 4.581, 20.472], [1.998, 7.412, 20.482], [-2.004, 4.581, 20.472], [-2.004, 7.412, 20.482], [-0.003, 5.995, 21.973], [-0.003, 8.825, 21.975], [-0.003, 0.335, 21.973], [-0.003, 3.165, 21.975], [-2.004, 7.409, 23.476], [1.999, 4.58, 23.466], [1.999, 7.409, 23.476], [-2.004, 4.58, 23.466]]}, "structure_relaxed_in_r2scan": {"lattice_angstrom": [[4.002, 5.66, 0.0], [-4.002, 5.66, 0.0], [-1.997, -0.006, 41.897]], "species": ["Ag", "Ag", "Ag", "Ag", "Ag", "Ag", "Ag", "Ag", "Ag", "Ag", "Ag", "Ag", "Ag", "Ag", "Te", "Te", "Te", "Te", "Be", "Be", "Be", "Be", "Te", "Te", "Te", "Te", "Be", "Be", "Te", "Te", "Be", "Be", "Te", "Te", "Be", "Be", "Te", "Te", "Be", "Be", "Te", "Te", "Be", "Be", "Te", "Te", "Be", "Be", "Te", "Te", "Be", "Be", "Te", "Te", "Be", "Be", "Be", "Be", "Te", "Te", "Be", "Be", "Te", "Te", "Te", "Te", "Ag", "Ag", "Ag", "Ag", "Ag", "Ag", "Ag", "Ag", "Ag", "Ag", "Ag", "Ag", "Ag", "Ag", "Ag", "Ag", "Ag", "Ag", "Ag", "Ag", "Ag", "Ag", "Ag", "Ag", "Ag", "Ag"], "cartesian_positions_angstrom": [[-2.01, 6.013, -16.982], [1.993, 6.013, -16.982], [-2.009, 3.162, -16.972], [1.993, 3.162, -16.972], [-0.008, 4.592, -15.542], [-0.008, 10.252, -15.542], [-0.009, 7.415, -15.433], [-0.009, 1.755, -15.433], [1.993, 3.177, -13.991], [-2.011, 3.177, -13.99], [-2.009, 6.007, -13.959], [1.992, 6.008, -13.959], [-0.01, 1.814, -12.368], [-0.011, 7.475, -12.366], [-0.004, 10.273, -12.223], [-0.004, 4.612, -12.223], [2.002, 7.115, -9.988], [-2.0, 7.116, -9.988], [0.001, 11.37, -9.933], [0.001, 5.709, -9.933], [2.002, 8.502, -7.99], [-2.0, 8.502, -7.989], [0.001, 9.899, -8.006], [0.001, 4.239, -8.005], [-2.001, 7.075, -6.004], [2.001, 7.075, -6.004], [-4.002, 5.66, -6.004], [0.0, 5.66, -6.004], [0.0, 9.905, -4.002], [0.0, 4.245, -4.002], [-2.001, 8.49, -4.002], [-2.001, 2.83, -4.002], [-2.001, 7.075, -2.001], [2.001, 7.075, -2.001], [0.0, 0.0, -2.001], [0.0, 5.66, -2.001], [0.0, 9.905, 0.0], [0.0, 4.245, 0.0], [2.001, 2.83, 0.0], [-2.001, 2.83, 0.0], [-2.001, 7.075, 2.001], [2.001, 7.075, 2.001], [-4.002, 5.66, 2.001], [0.0, 5.66, 2.001], [0.0, 9.905, 4.002], [0.0, 4.245, 4.002], [2.001, 2.83, 4.002], [-2.001, 2.83, 4.002], [-2.001, 7.075, 6.004], [2.001, 7.075, 6.004], [-4.002, 5.66, 6.004], [0.0, 5.66, 6.004], [-0.001, 9.904, 7.998], [-0.001, 4.243, 7.997], [-2.002, 8.491, 8.004], [2.0, 8.49, 8.004], [-0.001, 11.328, 9.987], [-0.002, 5.668, 9.987], [2.0, 7.066, 10.006], [-2.002, 7.067, 10.005], [1.999, 8.54, 11.933], [-2.004, 8.54, 11.933], [-0.002, 9.946, 11.989], [-0.002, 4.286, 11.989], [1.998, 7.445, 14.226], [-2.005, 7.445, 14.226], [-2.008, 4.647, 14.371], [1.998, 4.647, 14.372], [-0.005, 3.178, 15.964], [-0.004, 8.838, 15.966], [-0.005, 6.007, 15.997], [-0.004, 0.347, 15.999], [1.996, 4.584, 17.441], [-2.005, 4.584, 17.441], [-2.005, 7.421, 17.552], [1.997, 7.421, 17.552], [-0.004, 0.33, 18.983], [-0.004, 3.18, 18.992], [-0.004, 8.84, 18.992], [-0.004, 5.99, 18.983], [1.997, 4.583, 20.495], [1.998, 7.412, 20.478], [-2.005, 4.583, 20.495], [-2.005, 7.412, 20.478], [-0.004, 5.997, 21.954], [-0.004, 8.827, 21.958], [-0.004, 0.337, 21.954], [-0.004, 3.167, 21.958], [-2.005, 7.412, 23.416], [1.998, 4.581, 23.433], [1.998, 7.412, 23.416], [-2.005, 4.581, 23.433]]}}, {"contact_face": "(110)", "contact_strains_percent": [-2.5, -2.5], "area_angstrom2": 68.0, "formula": "Ag55Be33Te38", "electron_barrier_eV": 1.82, "hole_barrier_eV": 0.59, "interface_energy_J_per_m2": 0.74, "rough_electron_barriers_at_the_semiconductors_upper_and_lower_faces_from_the_field_in_its_middle_eV": [1.88, 1.75], "k_mesh": [4, 4, 1], "largest_force_eV_per_angstrom": 0.044, "relaxation_settled": true, "thickest_mixed_layer_angstrom": 1.2, "contact_atoms": 55, "contact_atoms_over_3.6_angstrom_from_the_semiconductors": 32, "structure_from_the_learned_potential": {"lattice_angstrom": [[4.002, 5.66, 0.0], [-8.005, 5.66, 0.0], [-0.751, 3.764, 38.955]], "species": ["Ag", "Ag", "Ag", "Ag", "Ag", "Ag", "Ag", "Ag", "Ag", "Ag", "Ag", "Ag", "Ag", "Ag", "Ag", "Ag", "Ag", "Te", "Ag", "Ag", "Te", "Te", "Be", "Te", "Te", "Be", "Be", "Be", "Be", "Be", "Te", "Te", "Te", "Te", "Te", "Te", "Be", "Be", "Be", "Te", "Te", "Te", "Be", "Be", "Be", "Te", "Te", "Te", "Be", "Be", "Be", "Te", "Te", "Te", "Be", "Be", "Be", "Te", "Te", "Te", "Be", "Be", "Be", "Te", "Te", "Te", "Be", "Be", "Be", "Te", "Te", "Te", "Be", "Be", "Be", "Te", "Te", "Te", "Be", "Be", "Be", "Be", "Be", "Te", "Be", "Te", "Te", "Te", "Ag", "Te", "Ag", "Ag", "Te", "Ag", "Ag", "Ag", "Ag", "Ag", "Ag", "Ag", "Ag", "Ag", "Ag", "Ag", "Ag", "Ag", "Ag", "Ag", "Ag", "Ag", "Ag", "Ag", "Ag", "Ag", "Ag", "Ag", "Ag", "Ag", "Ag", "Ag", "Ag", "Ag", "Ag", "Ag", "Ag", "Ag"], "cartesian_positions_angstrom": [[-3.578, 3.695, -16.442], [0.409, 0.868, -16.409], [-0.925, 4.642, -16.398], [1.752, 5.608, -16.395], [-4.929, 7.447, -16.404], [-2.227, 8.39, -16.396], [-4.225, 9.781, -14.995], [-0.243, 7.016, -14.911], [1.027, 3.218, -14.905], [-2.888, 6.062, -14.904], [-5.54, 5.088, -14.911], [-1.662, 2.381, -14.808], [0.377, 0.923, -13.506], [1.71, 5.557, -13.471], [-4.863, 7.397, -13.398], [-2.134, 8.433, -13.328], [-0.983, 4.732, -13.238], [-3.773, 4.659, -12.398], [0.169, 7.43, -12.139], [1.126, 3.209, -12.014], [-4.117, 9.992, -11.961], [-1.98, 7.165, -10.085], [-3.972, 5.727, -10.141], [2.05, 7.126, -10.021], [-6.054, 7.073, -10.017], [-4.007, 11.316, -9.875], [0.014, 5.994, -9.545], [-1.971, 8.51, -8.02], [-5.989, 8.46, -8.008], [-2.046, 2.856, -8.004], [-4.001, 4.302, -8.083], [-4.005, 9.868, -7.963], [0.002, 4.205, -7.989], [-2.001, 7.075, -6.004], [-6.004, 7.075, -6.004], [-2.001, 1.415, -6.004], [-4.002, 5.66, -6.004], [-8.005, 5.66, -6.004], [0.0, 5.66, -6.004], [-4.002, 4.245, -4.002], [-4.002, 9.905, -4.002], [0.0, 4.245, -4.002], [-2.001, 8.49, -4.002], [-6.004, 8.49, -4.002], [-2.001, 2.83, -4.002], [-2.001, 7.075, -2.001], [-6.004, 7.075, -2.001], [-2.001, 1.415, -2.001], [-4.002, 5.66, -2.001], [-8.005, 5.66, -2.001], [0.0, 5.66, -2.001], [-4.002, 4.245, 0.0], [-4.002, 9.905, 0.0], [0.0, 4.245, 0.0], [-2.001, 8.49, 0.0], [-6.004, 8.49, 0.0], [-2.001, 2.83, 0.0], [-2.001, 7.075, 2.001], [-6.004, 7.075, 2.001], [-2.001, 1.415, 2.001], [-4.002, 5.66, 2.001], [-8.005, 5.66, 2.001], [0.0, 5.66, 2.001], [-4.002, 4.245, 4.002], [-4.002, 9.905, 4.002], [0.0, 4.245, 4.002], [-2.001, 8.49, 4.002], [-6.004, 8.49, 4.002], [-2.001, 2.83, 4.002], [-2.001, 7.075, 6.004], [-6.004, 7.075, 6.004], [-2.001, 1.415, 6.004], [-4.002, 5.66, 6.004], [-8.005, 5.66, 6.004], [0.0, 5.66, 6.004], [-0.014, 4.214, 7.984], [-3.996, 9.878, 7.97], [-4.002, 4.28, 8.068], [-5.998, 8.501, 7.972], [-2.04, 2.833, 8.034], [-1.978, 8.475, 8.057], [-0.034, 5.982, 9.55], [-3.989, 11.329, 9.887], [-6.051, 7.116, 9.944], [-3.985, 5.791, 10.031], [2.015, 7.06, 10.054], [-1.962, 7.17, 10.147], [-3.785, 10.008, 11.99], [1.658, 3.16, 12.062], [-3.941, 4.829, 12.319], [-2.448, 2.502, 12.577], [-1.586, 8.397, 13.317], [-0.373, 4.588, 13.35], [-4.297, 7.426, 13.551], [2.275, 5.62, 13.601], [-7.041, 6.523, 13.63], [-2.296, 6.061, 14.975], [0.334, 7.078, 15.004], [-4.97, 5.063, 15.068], [1.67, 3.189, 15.081], [-1.036, 2.335, 15.075], [-3.646, 9.771, 15.108], [-1.654, 8.374, 16.507], [-4.328, 7.428, 16.531], [2.341, 5.61, 16.555], [-7.0, 6.505, 16.56], [-3.006, 3.699, 16.584], [-0.333, 4.666, 16.598], [-2.338, 6.049, 18.042], [1.672, 3.223, 18.043], [-5.008, 5.083, 18.04], [0.338, 7.002, 18.063], [-0.99, 2.286, 18.065], [-3.668, 9.802, 18.044], [-2.996, 3.694, 19.573], [-7.003, 6.508, 19.544], [-1.668, 8.399, 19.542], [-0.331, 4.64, 19.563], [2.338, 5.571, 19.553], [-4.338, 7.451, 19.526], [0.335, 6.999, 21.062], [-3.67, 9.814, 21.048], [-2.33, 6.054, 21.061], [-1.0, 2.262, 21.052], [1.663, 3.202, 21.051], [-5.002, 5.095, 21.035]]}, "structure_relaxed_in_r2scan": {"lattice_angstrom": [[4.002, 5.66, 0.0], [-8.005, 5.66, 0.0], [-0.769, 3.742, 38.929]], "species": ["Ag", "Ag", "Ag", "Ag", "Ag", "Ag", "Ag", "Ag", "Ag", "Ag", "Ag", "Ag", "Ag", "Ag", "Ag", "Ag", "Ag", "Te", "Ag", "Ag", "Te", "Te", "Be", "Te", "Te", "Be", "Be", "Be", "Be", "Be", "Te", "Te", "Te", "Te", "Te", "Te", "Be", "Be", "Be", "Te", "Te", "Te", "Be", "Be", "Be", "Te", "Te", "Te", "Be", "Be", "Be", "Te", "Te", "Te", "Be", "Be", "Be", "Te", "Te", "Te", "Be", "Be", "Be", "Te", "Te", "Te", "Be", "Be", "Be", "Te", "Te", "Te", "Be", "Be", "Be", "Te", "Te", "Te", "Be", "Be", "Be", "Be", "Be", "Te", "Be", "Te", "Te", "Te", "Ag", "Te", "Ag", "Ag", "Te", "Ag", "Ag", "Ag", "Ag", "Ag", "Ag", "Ag", "Ag", "Ag", "Ag", "Ag", "Ag", "Ag", "Ag", "Ag", "Ag", "Ag", "Ag", "Ag", "Ag", "Ag", "Ag", "Ag", "Ag", "Ag", "Ag", "Ag", "Ag", "Ag", "Ag", "Ag", "Ag", "Ag"], "cartesian_positions_angstrom": [[-3.57, 3.707, -16.449], [0.422, 0.885, -16.416], [-0.915, 4.658, -16.421], [1.765, 5.626, -16.392], [-4.927, 7.469, -16.388], [-2.216, 8.388, -16.389], [-4.217, 9.793, -14.999], [-0.237, 7.02, -14.908], [1.045, 3.227, -14.898], [-2.878, 6.064, -14.909], [-5.536, 5.1, -14.925], [-1.644, 2.377, -14.822], [0.398, 0.911, -13.521], [1.716, 5.562, -13.445], [-4.855, 7.401, -13.433], [-2.143, 8.45, -13.357], [-0.972, 4.716, -13.249], [-3.768, 4.632, -12.373], [0.11, 7.374, -12.117], [1.104, 3.19, -12.018], [-4.129, 10.009, -11.942], [-1.982, 7.144, -10.052], [-3.969, 5.71, -10.139], [2.04, 7.126, -10.004], [-6.048, 7.067, -10.005], [-4.012, 11.328, -9.879], [0.016, 5.977, -9.547], [-1.975, 8.512, -8.007], [-5.987, 8.459, -8.007], [-2.047, 2.853, -7.996], [-4.004, 4.294, -8.07], [-4.003, 9.873, -7.964], [0.002, 4.199, -7.983], [-2.001, 7.075, -6.004], [-6.004, 7.075, -6.004], [-2.001, 1.415, -6.004], [-4.002, 5.66, -6.004], [-8.005, 5.66, -6.004], [0.0, 5.66, -6.004], [-4.002, 4.245, -4.002], [-4.002, 9.905, -4.002], [0.0, 4.245, -4.002], [-2.001, 8.49, -4.002], [-6.004, 8.49, -4.002], [-2.001, 2.83, -4.002], [-2.001, 7.075, -2.001], [-6.004, 7.075, -2.001], [-2.001, 1.415, -2.001], [-4.002, 5.66, -2.001], [-8.005, 5.66, -2.001], [0.0, 5.66, -2.001], [-4.002, 4.245, 0.0], [-4.002, 9.905, 0.0], [0.0, 4.245, 0.0], [-2.001, 8.49, 0.0], [-6.004, 8.49, 0.0], [-2.001, 2.83, 0.0], [-2.001, 7.075, 2.001], [-6.004, 7.075, 2.001], [-2.001, 1.415, 2.001], [-4.002, 5.66, 2.001], [-8.005, 5.66, 2.001], [0.0, 5.66, 2.001], [-4.002, 4.245, 4.002], [-4.002, 9.905, 4.002], [0.0, 4.245, 4.002], [-2.001, 8.49, 4.002], [-6.004, 8.49, 4.002], [-2.001, 2.83, 4.002], [-2.001, 7.075, 6.004], [-6.004, 7.075, 6.004], [-2.001, 1.415, 6.004], [-4.002, 5.66, 6.004], [-8.005, 5.66, 6.004], [0.0, 5.66, 6.004], [-0.017, 4.21, 7.979], [-3.997, 9.881, 7.965], [-4.006, 4.278, 8.056], [-5.999, 8.5, 7.975], [-2.042, 2.831, 8.032], [-1.98, 8.48, 8.037], [-0.027, 5.962, 9.568], [-3.988, 11.326, 9.891], [-6.052, 7.116, 9.943], [-3.977, 5.79, 10.016], [2.012, 7.057, 10.055], [-1.96, 7.164, 10.101], [-3.786, 9.991, 11.96], [1.653, 3.157, 12.079], [-3.932, 4.862, 12.307], [-2.466, 2.503, 12.596], [-1.569, 8.409, 13.36], [-0.391, 4.597, 13.313], [-4.293, 7.427, 13.599], [2.303, 5.614, 13.598], [-7.01, 6.492, 13.644], [-2.29, 6.074, 15.014], [0.344, 7.073, 15.011], [-4.976, 5.066, 15.088], [1.667, 3.186, 15.099], [-1.016, 2.318, 15.076], [-3.648, 9.758, 15.127], [-1.644, 8.374, 16.513], [-4.329, 7.43, 16.546], [2.338, 5.611, 16.554], [-7.0, 6.505, 16.574], [-2.997, 3.701, 16.566], [-0.332, 4.658, 16.607], [-2.343, 6.048, 18.044], [1.678, 3.234, 18.05], [-5.01, 5.084, 18.049], [0.34, 6.994, 18.07], [-0.995, 2.287, 18.074], [-3.665, 9.811, 18.059], [-3.001, 3.686, 19.559], [-7.004, 6.513, 19.542], [-1.676, 8.4, 19.538], [-0.33, 4.643, 19.553], [2.341, 5.572, 19.56], [-4.343, 7.449, 19.515], [0.328, 7.004, 21.038], [-3.686, 9.804, 21.036], [-2.334, 6.048, 21.033], [-0.996, 2.255, 21.03], [1.66, 3.196, 21.038], [-4.998, 5.093, 21.018]]}}, {"contact_face": "(100)", "contact_strains_percent": [3.4, -2.5], "area_angstrom2": 68.0, "formula": "Ag59Be38Te42", "electron_barrier_eV": 1.99, "hole_barrier_eV": 0.42, "interface_energy_J_per_m2": 0.78, "rough_electron_barriers_at_the_semiconductors_upper_and_lower_faces_from_the_field_in_its_middle_eV": [2.12, 1.86], "k_mesh": [6, 2, 1], "largest_force_eV_per_angstrom": 0.052, "relaxation_settled": true, "thickest_mixed_layer_angstrom": 0.0, "contact_atoms": 59, "contact_atoms_over_3.6_angstrom_from_the_semiconductors": 40, "structure_from_the_learned_potential": {"lattice_angstrom": [[0.0, 5.66, 0.0], [-12.007, 0.0, 0.0], [4.705, -0.015, 43.082]], "species": ["Ag", "Ag", "Ag", "Ag", "Ag", "Ag", "Ag", "Ag", "Ag", "Ag", "Ag", "Ag", "Ag", "Ag", "Ag", "Ag", "Ag", "Ag", "Te", "Te", "Te", "Be", "Be", "Te", "Te", "Be", "Be", "Te", "Te", "Te", "Te", "Be", "Be", "Be", "Be", "Be", "Be", "Te", "Te", "Te", "Te", "Te", "Te", "Be", "Be", "Be", "Te", "Te", "Te", "Be", "Be", "Be", "Te", "Te", "Te", "Be", "Be", "Be", "Te", "Te", "Te", "Be", "Be", "Be", "Te", "Te", "Te", "Be", "Be", "Be", "Te", "Te", "Te", "Be", "Be", "Be", "Te", "Te", "Te", "Be", "Be", "Be", "Te", "Te", "Te", "Be", "Be", "Be", "Be", "Be", "Te", "Be", "Te", "Te", "Be", "Te", "Te", "Te", "Ag", "Ag", "Ag", "Ag", "Ag", "Ag", "Ag", "Ag", "Ag", "Ag", "Ag", "Ag", "Ag", "Ag", "Ag", "Ag", "Ag", "Ag", "Ag", "Ag", "Ag", "Ag", "Ag", "Ag", "Ag", "Ag", "Ag", "Ag", "Ag", "Ag", "Ag", "Ag", "Ag", "Ag", "Ag", "Ag", "Ag", "Ag", "Ag", "Ag", "Ag"], "cartesian_positions_angstrom": [[-3.435, 1.818, -18.548], [-6.484, 1.816, -18.522], [-0.424, 1.778, -18.509], [-3.436, 4.611, -18.506], [-9.447, 1.774, -18.487], [-6.501, 4.635, -18.48], [-0.407, 4.562, -18.47], [-9.44, 4.586, -18.432], [-1.932, 0.341, -16.582], [-4.942, 0.425, -16.595], [-11.046, 0.285, -16.462], [-4.838, 3.284, -16.446], [-8.044, 0.389, -16.388], [-7.944, 3.21, -16.376], [-1.894, 3.217, -16.373], [-10.935, 3.161, -16.343], [-3.502, 4.977, -14.487], [-6.459, 4.74, -14.443], [-6.072, 1.857, -14.334], [-9.93, 1.541, -14.161], [-1.952, 1.627, -14.013], [-11.959, 0.423, -13.684], [-9.973, 2.904, -12.038], [-7.999, 4.288, -12.045], [-11.996, 4.307, -12.031], [-6.052, 2.843, -11.93], [-2.027, 2.909, -11.902], [-4.042, 4.206, -11.917], [-9.996, 1.442, -10.043], [-6.012, 1.381, -10.003], [-1.98, 1.414, -9.984], [-8.011, 5.652, -10.025], [-11.98, 5.682, -9.991], [-3.997, 5.678, -9.984], [-6.012, 2.828, -8.014], [-10.0, 2.828, -8.014], [-1.994, 2.839, -7.995], [-8.01, 4.247, -8.006], [-11.995, 4.248, -8.004], [-4.0, 4.24, -7.992], [-2.001, 1.415, -6.004], [-10.006, 1.415, -6.004], [-6.004, 1.415, -6.004], [0.0, 0.0, -6.004], [-8.005, 0.0, -6.004], [-4.002, 0.0, -6.004], [0.0, 4.245, -4.002], [-8.005, 4.245, -4.002], [-4.002, 4.245, -4.002], [-10.006, 2.83, -4.002], [-6.004, 2.83, -4.002], [-2.001, 2.83, -4.002], [-10.006, 1.415, -2.001], [-6.004, 1.415, -2.001], [-2.001, 1.415, -2.001], [-8.005, 0.0, -2.001], [-4.002, 0.0, -2.001], [0.0, 0.0, -2.001], [-8.005, 4.245, 0.0], [-4.002, 4.245, 0.0], [0.0, 4.245, 0.0], [-6.004, 2.83, 0.0], [-2.001, 2.83, 0.0], [-10.006, 2.83, 0.0], [-6.004, 1.415, 2.001], [-2.001, 1.415, 2.001], [-10.006, 1.415, 2.001], [-4.002, 0.0, 2.001], [0.0, 0.0, 2.001], [-8.005, 0.0, 2.001], [-4.002, 4.245, 4.002], [0.0, 4.245, 4.002], [-8.005, 4.245, 4.002], [-2.001, 2.83, 4.002], [-10.006, 2.83, 4.002], [-6.004, 2.83, 4.002], [-2.001, 1.415, 6.004], [-10.006, 1.415, 6.004], [-6.004, 1.415, 6.004], [0.0, 0.0, 6.004], [-8.005, 0.0, 6.004], [-4.002, 0.0, 6.004], [-0.016, 4.232, 7.976], [-4.028, 4.264, 8.016], [-7.981, 4.236, 8.03], [-2.039, 2.866, 7.975], [-9.986, 2.854, 8.005], [-6.011, 2.777, 8.063], [-11.98, 5.764, 9.854], [-4.1, 5.785, 9.955], [-9.957, 1.376, 9.93], [-7.927, 5.7, 10.006], [-2.028, 1.473, 9.995], [-6.028, 1.518, 10.14], [-2.094, 3.267, 11.613], [-0.092, 4.468, 11.964], [-4.13, 4.366, 12.078], [-7.971, 4.658, 12.402], [-10.696, 2.081, 12.442], [-6.179, 3.176, 14.166], [-6.243, 0.368, 14.242], [-3.232, 0.321, 14.254], [-0.262, 0.374, 14.31], [-9.314, 0.452, 14.342], [-3.16, 3.097, 14.382], [-9.247, 3.246, 14.473], [-0.269, 3.155, 14.496], [-4.784, 1.745, 16.29], [-7.682, 1.798, 16.361], [-4.758, 4.583, 16.365], [-10.728, 1.772, 16.397], [-1.78, 1.719, 16.388], [-7.698, 4.632, 16.412], [-1.761, 4.594, 16.421], [-10.752, 4.633, 16.459], [-0.249, 0.366, 18.45], [-9.218, 0.377, 18.442], [-6.229, 0.363, 18.444], [-3.273, 0.346, 18.43], [-0.247, 3.174, 18.441], [-9.224, 3.193, 18.442], [-6.228, 3.182, 18.448], [-3.269, 3.161, 18.422], [-10.745, 4.609, 20.478], [-7.734, 4.601, 20.49], [-4.742, 4.593, 20.485], [-1.751, 4.598, 20.468], [-10.742, 1.778, 20.499], [-7.735, 1.768, 20.5], [-4.745, 1.762, 20.492], [-1.751, 1.769, 20.485], [-9.23, 3.194, 22.529], [-6.227, 3.175, 22.539], [-3.254, 3.191, 22.525], [-0.258, 3.207, 22.531], [-9.232, 0.346, 22.541], [-6.228, 0.333, 22.55], [-3.256, 0.349, 22.527], [-0.253, 0.361, 22.536]]}, "structure_relaxed_in_r2scan": {"lattice_angstrom": [[0.0, 5.66, 0.0], [-12.007, 0.0, 0.0], [4.739, -0.008, 43.071]], "species": ["Ag", "Ag", "Ag", "Ag", "Ag", "Ag", "Ag", "Ag", "Ag", "Ag", "Ag", "Ag", "Ag", "Ag", "Ag", "Ag", "Ag", "Ag", "Te", "Te", "Te", "Be", "Be", "Te", "Te", "Be", "Be", "Te", "Te", "Te", "Te", "Be", "Be", "Be", "Be", "Be", "Be", "Te", "Te", "Te", "Te", "Te", "Te", "Be", "Be", "Be", "Te", "Te", "Te", "Be", "Be", "Be", "Te", "Te", "Te", "Be", "Be", "Be", "Te", "Te", "Te", "Be", "Be", "Be", "Te", "Te", "Te", "Be", "Be", "Be", "Te", "Te", "Te", "Be", "Be", "Be", "Te", "Te", "Te", "Be", "Be", "Be", "Te", "Te", "Te", "Be", "Be", "Be", "Be", "Be", "Te", "Be", "Te", "Te", "Be", "Te", "Te", "Te", "Ag", "Ag", "Ag", "Ag", "Ag", "Ag", "Ag", "Ag", "Ag", "Ag", "Ag", "Ag", "Ag", "Ag", "Ag", "Ag", "Ag", "Ag", "Ag", "Ag", "Ag", "Ag", "Ag", "Ag", "Ag", "Ag", "Ag", "Ag", "Ag", "Ag", "Ag", "Ag", "Ag", "Ag", "Ag", "Ag", "Ag", "Ag", "Ag", "Ag", "Ag"], "cartesian_positions_angstrom": [[-3.44, 1.814, -18.532], [-6.497, 1.817, -18.517], [-0.429, 1.767, -18.489], [-3.458, 4.612, -18.504], [-9.467, 1.765, -18.476], [-6.518, 4.63, -18.496], [-0.411, 4.555, -18.462], [-9.458, 4.574, -18.442], [-1.937, 0.331, -16.577], [-4.972, 0.425, -16.598], [-11.035, 0.261, -16.449], [-4.861, 3.283, -16.457], [-8.04, 0.364, -16.445], [-7.933, 3.198, -16.406], [-1.904, 3.219, -16.376], [-10.922, 3.145, -16.344], [-3.513, 4.967, -14.508], [-6.515, 4.753, -14.44], [-6.019, 1.86, -14.291], [-9.921, 1.551, -14.158], [-1.93, 1.625, -14.009], [-11.941, 0.43, -13.676], [-9.978, 2.906, -12.026], [-7.989, 4.275, -12.033], [-11.995, 4.316, -12.035], [-6.031, 2.843, -11.913], [-2.025, 2.913, -11.9], [-4.04, 4.22, -11.922], [-9.994, 1.442, -10.041], [-6.008, 1.382, -9.996], [-1.978, 1.419, -9.988], [-8.008, 5.649, -10.018], [-11.98, 5.685, -9.986], [-3.993, 5.678, -9.977], [-6.008, 2.83, -8.006], [-9.998, 2.83, -8.008], [-1.993, 2.838, -7.99], [-8.008, 4.247, -8.007], [-11.996, 4.25, -8.007], [-3.997, 4.243, -7.995], [-2.001, 1.415, -6.004], [-10.006, 1.415, -6.004], [-6.004, 1.415, -6.004], [0.0, 0.0, -6.004], [-8.005, 0.0, -6.004], [-4.002, 0.0, -6.004], [0.0, 4.245, -4.002], [-8.005, 4.245, -4.002], [-4.002, 4.245, -4.002], [-10.006, 2.83, -4.002], [-6.004, 2.83, -4.002], [-2.001, 2.83, -4.002], [-10.006, 1.415, -2.001], [-6.004, 1.415, -2.001], [-2.001, 1.415, -2.001], [-8.005, 0.0, -2.001], [-4.002, 0.0, -2.001], [0.0, 0.0, -2.001], [-8.005, 4.245, 0.0], [-4.002, 4.245, 0.0], [0.0, 4.245, 0.0], [-6.004, 2.83, 0.0], [-2.001, 2.83, 0.0], [-10.006, 2.83, 0.0], [-6.004, 1.415, 2.001], [-2.001, 1.415, 2.001], [-10.006, 1.415, 2.001], [-4.002, 0.0, 2.001], [0.0, 0.0, 2.001], [-8.005, 0.0, 2.001], [-4.002, 4.245, 4.002], [0.0, 4.245, 4.002], [-8.005, 4.245, 4.002], [-2.001, 2.83, 4.002], [-10.006, 2.83, 4.002], [-6.004, 2.83, 4.002], [-2.001, 1.415, 6.004], [-10.006, 1.415, 6.004], [-6.004, 1.415, 6.004], [0.0, 0.0, 6.004], [-8.005, 0.0, 6.004], [-4.002, 0.0, 6.004], [-0.016, 4.234, 7.981], [-4.026, 4.259, 8.016], [-7.984, 4.232, 8.034], [-2.034, 2.864, 7.967], [-9.989, 2.85, 7.998], [-6.011, 2.778, 8.05], [-11.979, 5.762, 9.85], [-4.088, 5.782, 9.938], [-9.96, 1.378, 9.935], [-7.935, 5.714, 9.976], [-2.028, 1.476, 9.996], [-6.027, 1.505, 10.118], [-2.106, 3.268, 11.595], [-0.122, 4.469, 11.969], [-4.13, 4.364, 12.078], [-7.975, 4.651, 12.421], [-10.669, 2.09, 12.457], [-6.201, 3.172, 14.201], [-6.276, 0.385, 14.253], [-3.259, 0.304, 14.259], [-0.265, 0.378, 14.32], [-9.315, 0.447, 14.367], [-3.185, 3.071, 14.371], [-9.229, 3.236, 14.498], [-0.261, 3.148, 14.499], [-4.787, 1.738, 16.299], [-7.675, 1.798, 16.382], [-4.76, 4.576, 16.345], [-10.726, 1.774, 16.414], [-1.789, 1.714, 16.375], [-7.696, 4.638, 16.412], [-1.774, 4.584, 16.401], [-10.756, 4.632, 16.445], [-0.262, 0.361, 18.443], [-9.226, 0.375, 18.436], [-6.212, 0.359, 18.432], [-3.261, 0.338, 18.42], [-0.259, 3.178, 18.44], [-9.226, 3.198, 18.434], [-6.214, 3.186, 18.433], [-3.258, 3.162, 18.416], [-10.731, 4.61, 20.481], [-7.724, 4.604, 20.48], [-4.742, 4.592, 20.492], [-1.75, 4.599, 20.482], [-10.74, 1.78, 20.481], [-7.726, 1.771, 20.477], [-4.74, 1.763, 20.474], [-1.75, 1.771, 20.483], [-9.211, 3.193, 22.528], [-6.228, 3.17, 22.536], [-3.253, 3.188, 22.522], [-0.234, 3.207, 22.529], [-9.214, 0.35, 22.534], [-6.227, 0.336, 22.543], [-3.254, 0.355, 22.527], [-0.235, 0.366, 22.532]]}}, {"contact_face": "(111)", "contact_strains_percent": [6.1, -2.5], "area_angstrom2": 90.6, "formula": "Ag74Be53Te56", "electron_barrier_eV": 1.79, "hole_barrier_eV": 0.62, "interface_energy_J_per_m2": 0.87, "rough_electron_barriers_at_the_semiconductors_upper_and_lower_faces_from_the_field_in_its_middle_eV": [2.0, 1.58], "k_mesh": [6, 2, 1], "largest_force_eV_per_angstrom": 0.031, "relaxation_settled": true, "thickest_mixed_layer_angstrom": 0.0, "contact_atoms": 74, "contact_atoms_over_3.6_angstrom_from_the_semiconductors": 49, "structure_from_the_learned_potential": {"lattice_angstrom": [[0.0, 5.66, 0.0], [-16.009, 0.0, 0.0], [-7.233, -2.271, 42.66]], "species": ["Ag", "Ag", "Ag", "Ag", "Ag", "Ag", "Ag", "Ag", "Ag", "Ag", "Ag", "Ag", "Ag", "Ag", "Ag", "Ag", "Ag", "Ag", "Ag", "Ag", "Ag", "Ag", "Ag", "Ag", "Ag", "Te", "Be", "Te", "Be", "Te", "Be", "Te", "Te", "Te", "Te", "Te", "Be", "Be", "Be", "Be", "Be", "Be", "Be", "Be", "Te", "Te", "Te", "Te", "Te", "Te", "Te", "Te", "Be", "Be", "Be", "Be", "Te", "Te", "Te", "Te", "Be", "Be", "Be", "Be", "Te", "Te", "Te", "Te", "Be", "Be", "Be", "Be", "Te", "Te", "Te", "Te", "Be", "Be", "Be", "Be", "Te", "Te", "Te", "Te", "Be", "Be", "Be", "Be", "Te", "Te", "Te", "Te", "Be", "Be", "Be", "Be", "Te", "Te", "Te", "Te", "Be", "Be", "Be", "Be", "Te", "Te", "Te", "Te", "Be", "Be", "Be", "Be", "Be", "Be", "Be", "Te", "Te", "Be", "Te", "Te", "Te", "Be", "Be", "Te", "Be", "Be", "Te", "Te", "Be", "Be", "Te", "Te", "Te", "Te", "Ag", "Ag", "Ag", "Ag", "Ag", "Ag", "Ag", "Ag", "Ag", "Ag", "Ag", "Ag", "Ag", "Ag", "Ag", "Ag", "Ag", "Ag", "Ag", "Ag", "Ag", "Ag", "Ag", "Ag", "Ag", "Ag", "Ag", "Ag", "Ag", "Ag", "Ag", "Ag", "Ag", "Ag", "Ag", "Ag", "Ag", "Ag", "Ag", "Ag", "Ag", "Ag", "Ag", "Ag", "Ag", "Ag", "Ag", "Ag", "Ag"], "cartesian_positions_angstrom": [[-10.788, 4.333, -16.862], [-8.025, 2.818, -16.864], [-8.053, 5.643, -16.868], [-13.477, 2.917, -16.806], [-5.436, 4.273, -16.846], [-2.732, 2.903, -16.821], [-10.767, 1.486, -16.804], [-2.697, 0.083, -16.81], [-0.1, 4.32, -16.783], [-13.451, 5.75, -16.759], [-0.077, 1.487, -16.761], [-5.365, 1.426, -16.738], [-9.139, 4.208, -14.628], [-3.732, 4.374, -14.612], [-9.024, 1.378, -14.572], [-11.782, 2.88, -14.553], [-1.149, 2.845, -14.427], [-14.394, 4.321, -14.464], [-6.331, 2.847, -14.439], [-11.706, 0.117, -14.453], [-1.032, 0.089, -14.399], [-14.376, 1.524, -14.333], [-6.394, 0.074, -14.417], [-3.683, 1.523, -14.367], [-10.013, 2.723, -12.319], [-7.776, 4.455, -12.119], [-14.064, 2.974, -12.059], [-12.183, 4.44, -12.036], [-2.011, 2.86, -11.939], [-0.091, 4.309, -11.999], [-5.95, 2.966, -11.823], [-3.948, 4.244, -11.873], [-14.022, 1.469, -10.093], [-1.989, 1.418, -10.015], [-6.004, 1.421, -9.992], [-9.989, 1.349, -9.985], [-16.0, 5.719, -9.949], [-8.0, 5.674, -9.95], [-12.012, 5.716, -9.942], [-3.993, 5.723, -9.914], [-10.007, 2.806, -8.026], [-14.012, 2.833, -8.015], [-1.992, 2.847, -7.994], [-5.999, 2.84, -7.98], [-16.001, 4.254, -8.008], [-12.018, 4.233, -8.011], [-7.997, 4.221, -8.005], [-3.995, 4.247, -7.987], [-14.008, 1.415, -6.004], [-10.006, 1.415, -6.004], [-6.004, 1.415, -6.004], [-2.001, 1.415, -6.004], [-12.007, 0.0, -6.004], [-8.005, 0.0, -6.004], [-4.002, 0.0, -6.004], [0.0, 0.0, -6.004], [-12.007, 4.245, -4.002], [-8.005, 4.245, -4.002], [-4.002, 4.245, -4.002], [0.0, 4.245, -4.002], [-10.006, 2.83, -4.002], [-6.004, 2.83, -4.002], [-2.001, 2.83, -4.002], [-14.008, 2.83, -4.002], [-10.006, 1.415, -2.001], [-6.004, 1.415, -2.001], [-2.001, 1.415, -2.001], [-14.008, 1.415, -2.001], [-8.005, 0.0, -2.001], [-4.002, 0.0, -2.001], [0.0, 0.0, -2.001], [-12.007, 0.0, -2.001], [-8.005, 4.245, 0.0], [-4.002, 4.245, 0.0], [0.0, 4.245, 0.0], [-12.007, 4.245, 0.0], [-6.004, 2.83, 0.0], [-2.001, 2.83, 0.0], [-14.008, 2.83, 0.0], [-10.006, 2.83, 0.0], [-6.004, 1.415, 2.001], [-2.001, 1.415, 2.001], [-14.008, 1.415, 2.001], [-10.006, 1.415, 2.001], [-4.002, 0.0, 2.001], [0.0, 0.0, 2.001], [-12.007, 0.0, 2.001], [-8.005, 0.0, 2.001], [-4.002, 4.245, 4.002], [0.0, 4.245, 4.002], [-12.007, 4.245, 4.002], [-8.005, 4.245, 4.002], [-2.001, 2.83, 4.002], [-14.008, 2.83, 4.002], [-10.006, 2.83, 4.002], [-6.004, 2.83, 4.002], [-2.001, 1.415, 6.004], [-14.008, 1.415, 6.004], [-10.006, 1.415, 6.004], [-6.004, 1.415, 6.004], [0.0, 0.0, 6.004], [-12.007, 0.0, 6.004], [-8.005, 0.0, 6.004], [-4.002, 0.0, 6.004], [-0.004, 4.243, 7.987], [-11.999, 4.238, 8.0], [-4.016, 4.244, 8.004], [-8.009, 4.26, 8.016], [-14.006, 2.832, 8.0], [-2.014, 2.834, 8.006], [-6.025, 2.833, 8.013], [-9.992, 2.828, 8.017], [-0.012, 5.661, 9.988], [-11.98, 5.666, 9.988], [-4.042, 5.683, 9.989], [-13.99, 1.386, 9.979], [-2.034, 1.402, 10.0], [-8.013, 5.634, 10.076], [-9.997, 1.424, 10.03], [-6.027, 1.445, 10.03], [-16.016, 4.146, 11.884], [-14.005, 2.849, 11.918], [-2.026, 2.873, 11.951], [-11.985, 4.259, 12.015], [-9.932, 2.922, 11.976], [-6.107, 2.973, 11.969], [-4.028, 4.307, 12.032], [-8.036, 4.368, 12.143], [-4.079, 0.431, 13.67], [-11.934, 0.263, 13.758], [-13.932, 1.475, 13.97], [-6.095, 1.59, 14.048], [-2.045, 1.567, 14.088], [-9.984, 1.572, 14.153], [-15.997, 5.29, 14.308], [-11.332, 3.37, 16.275], [-5.994, 3.361, 16.35], [-0.755, 3.539, 16.478], [-8.699, 4.82, 16.375], [-14.094, 4.961, 16.458], [-11.457, 0.502, 16.415], [-3.406, 2.088, 16.52], [-3.35, 4.895, 16.526], [-8.563, 1.995, 16.534], [-5.985, 0.469, 16.587], [-14.077, 2.19, 16.595], [-0.712, 0.699, 16.712], [-12.351, 4.77, 18.7], [-7.068, 4.778, 18.757], [-9.7, 3.4, 18.754], [-4.409, 3.478, 18.8], [-9.692, 0.56, 18.771], [-12.304, 1.964, 18.789], [-15.085, 3.513, 18.834], [-4.334, 0.651, 18.874], [-7.007, 1.973, 18.848], [-1.734, 2.107, 18.898], [-1.706, 4.914, 18.918], [-14.981, 0.686, 18.903], [-10.656, 1.986, 21.143], [-10.685, 4.81, 21.112], [-13.328, 3.392, 21.106], [-0.026, 2.074, 21.185], [-13.281, 0.551, 21.146], [0.022, 4.9, 21.202], [-2.733, 3.5, 21.193], [-5.364, 2.06, 21.186], [-2.691, 0.662, 21.229], [-5.384, 4.887, 21.152], [-8.022, 3.425, 21.145], [-8.024, 0.581, 21.144], [-11.644, 3.407, 23.497], [-11.642, 0.569, 23.513], [-14.261, 4.797, 23.504], [-1.006, 3.478, 23.502], [-14.314, 1.972, 23.45], [-0.987, 0.634, 23.528], [-3.699, 4.897, 23.542], [-6.348, 3.472, 23.53], [-3.703, 2.071, 23.526], [-6.361, 0.634, 23.518], [-8.999, 4.857, 23.5], [-8.989, 2.029, 23.492]]}, "structure_relaxed_in_r2scan": {"lattice_angstrom": [[0.0, 5.66, 0.0], [-16.009, 0.0, 0.0], [-7.184, -2.23, 42.585]], "species": ["Ag", "Ag", "Ag", "Ag", "Ag", "Ag", "Ag", "Ag", "Ag", "Ag", "Ag", "Ag", "Ag", "Ag", "Ag", "Ag", "Ag", "Ag", "Ag", "Ag", "Ag", "Ag", "Ag", "Ag", "Ag", "Te", "Be", "Te", "Be", "Te", "Be", "Te", "Te", "Te", "Te", "Te", "Be", "Be", "Be", "Be", "Be", "Be", "Be", "Be", "Te", "Te", "Te", "Te", "Te", "Te", "Te", "Te", "Be", "Be", "Be", "Be", "Te", "Te", "Te", "Te", "Be", "Be", "Be", "Be", "Te", "Te", "Te", "Te", "Be", "Be", "Be", "Be", "Te", "Te", "Te", "Te", "Be", "Be", "Be", "Be", "Te", "Te", "Te", "Te", "Be", "Be", "Be", "Be", "Te", "Te", "Te", "Te", "Be", "Be", "Be", "Be", "Te", "Te", "Te", "Te", "Be", "Be", "Be", "Be", "Te", "Te", "Te", "Te", "Be", "Be", "Be", "Be", "Be", "Be", "Be", "Te", "Te", "Be", "Te", "Te", "Te", "Be", "Be", "Te", "Be", "Be", "Te", "Te", "Be", "Be", "Te", "Te", "Te", "Te", "Ag", "Ag", "Ag", "Ag", "Ag", "Ag", "Ag", "Ag", "Ag", "Ag", "Ag", "Ag", "Ag", "Ag", "Ag", "Ag", "Ag", "Ag", "Ag", "Ag", "Ag", "Ag", "Ag", "Ag", "Ag", "Ag", "Ag", "Ag", "Ag", "Ag", "Ag", "Ag", "Ag", "Ag", "Ag", "Ag", "Ag", "Ag", "Ag", "Ag", "Ag", "Ag", "Ag", "Ag", "Ag", "Ag", "Ag", "Ag", "Ag"], "cartesian_positions_angstrom": [[-10.808, 4.307, -16.823], [-8.048, 2.805, -16.845], [-8.065, 5.627, -16.847], [-13.493, 2.904, -16.776], [-5.451, 4.256, -16.825], [-2.752, 2.902, -16.798], [-10.787, 1.468, -16.789], [-2.717, 0.082, -16.786], [-0.124, 4.307, -16.757], [-13.469, 5.739, -16.748], [-0.084, 1.473, -16.737], [-5.378, 1.413, -16.741], [-9.142, 4.21, -14.616], [-3.749, 4.386, -14.598], [-9.051, 1.372, -14.588], [-11.804, 2.855, -14.512], [-1.162, 2.836, -14.423], [-14.415, 4.33, -14.466], [-6.358, 2.836, -14.464], [-11.719, 0.096, -14.457], [-1.039, 0.079, -14.392], [-14.389, 1.537, -14.342], [-6.398, 0.07, -14.442], [-3.707, 1.539, -14.365], [-9.985, 2.751, -12.329], [-7.726, 4.467, -12.121], [-14.061, 2.959, -12.088], [-12.186, 4.445, -12.024], [-2.005, 2.853, -11.958], [-0.08, 4.313, -11.98], [-5.906, 2.98, -11.806], [-3.92, 4.26, -11.857], [-14.014, 1.477, -10.092], [-1.978, 1.422, -10.008], [-5.987, 1.426, -9.985], [-9.983, 1.351, -9.99], [-15.989, 5.721, -9.954], [-7.982, 5.679, -9.956], [-12.017, 5.716, -9.95], [-3.976, 5.717, -9.913], [-10.0, 2.807, -8.029], [-14.009, 2.837, -8.021], [-1.986, 2.85, -7.998], [-5.992, 2.844, -7.98], [-15.996, 4.26, -8.005], [-12.011, 4.235, -8.013], [-7.993, 4.227, -8.008], [-3.99, 4.249, -7.979], [-14.008, 1.415, -6.004], [-10.006, 1.415, -6.004], [-6.004, 1.415, -6.004], [-2.001, 1.415, -6.004], [-12.007, 0.0, -6.004], [-8.005, 0.0, -6.004], [-4.002, 0.0, -6.004], [0.0, 0.0, -6.004], [-12.007, 4.245, -4.002], [-8.005, 4.245, -4.002], [-4.002, 4.245, -4.002], [0.0, 4.245, -4.002], [-10.006, 2.83, -4.002], [-6.004, 2.83, -4.002], [-2.001, 2.83, -4.002], [-14.008, 2.83, -4.002], [-10.006, 1.415, -2.001], [-6.004, 1.415, -2.001], [-2.001, 1.415, -2.001], [-14.008, 1.415, -2.001], [-8.005, 0.0, -2.001], [-4.002, 0.0, -2.001], [0.0, 0.0, -2.001], [-12.007, 0.0, -2.001], [-8.005, 4.245, 0.0], [-4.002, 4.245, 0.0], [0.0, 4.245, 0.0], [-12.007, 4.245, 0.0], [-6.004, 2.83, 0.0], [-2.001, 2.83, 0.0], [-14.008, 2.83, 0.0], [-10.006, 2.83, 0.0], [-6.004, 1.415, 2.001], [-2.001, 1.415, 2.001], [-14.008, 1.415, 2.001], [-10.006, 1.415, 2.001], [-4.002, 0.0, 2.001], [0.0, 0.0, 2.001], [-12.007, 0.0, 2.001], [-8.005, 0.0, 2.001], [-4.002, 4.245, 4.002], [0.0, 4.245, 4.002], [-12.007, 4.245, 4.002], [-8.005, 4.245, 4.002], [-2.001, 2.83, 4.002], [-14.008, 2.83, 4.002], [-10.006, 2.83, 4.002], [-6.004, 2.83, 4.002], [-2.001, 1.415, 6.004], [-14.008, 1.415, 6.004], [-10.006, 1.415, 6.004], [-6.004, 1.415, 6.004], [0.0, 0.0, 6.004], [-12.007, 0.0, 6.004], [-8.005, 0.0, 6.004], [-4.002, 0.0, 6.004], [-0.008, 4.241, 7.99], [-12.003, 4.237, 7.999], [-4.019, 4.241, 8.0], [-8.011, 4.257, 8.014], [-14.01, 2.831, 8.0], [-2.014, 2.832, 8.007], [-6.025, 2.828, 8.014], [-9.996, 2.827, 8.017], [-0.016, 5.653, 9.994], [-11.989, 5.665, 9.984], [-4.04, 5.677, 9.982], [-14.0, 1.384, 9.978], [-2.035, 1.398, 10.002], [-8.02, 5.624, 10.072], [-10.004, 1.419, 10.033], [-6.032, 1.43, 10.028], [-16.028, 4.145, 11.905], [-14.018, 2.842, 11.915], [-2.033, 2.861, 11.954], [-11.996, 4.255, 12.007], [-9.949, 2.92, 11.972], [-6.106, 2.953, 11.961], [-4.037, 4.292, 12.016], [-8.039, 4.344, 12.131], [-4.082, 0.417, 13.626], [-11.944, 0.273, 13.716], [-13.921, 1.485, 13.964], [-6.067, 1.586, 14.049], [-2.071, 1.546, 14.096], [-9.991, 1.537, 14.163], [-15.972, 5.286, 14.349], [-11.334, 3.342, 16.324], [-6.001, 3.338, 16.386], [-0.757, 3.556, 16.528], [-8.707, 4.823, 16.449], [-14.08, 4.98, 16.481], [-11.428, 0.477, 16.46], [-3.389, 2.109, 16.55], [-3.361, 4.908, 16.576], [-8.596, 2.003, 16.555], [-5.999, 0.459, 16.59], [-14.078, 2.212, 16.591], [-0.735, 0.724, 16.715], [-12.347, 4.767, 18.725], [-7.063, 4.781, 18.774], [-9.7, 3.4, 18.776], [-4.416, 3.49, 18.819], [-9.686, 0.57, 18.794], [-12.316, 1.958, 18.79], [-15.066, 3.526, 18.837], [-4.347, 0.666, 18.874], [-7.011, 1.975, 18.837], [-1.739, 2.121, 18.911], [-1.708, 4.926, 18.916], [-14.986, 0.698, 18.884], [-10.668, 1.994, 21.132], [-10.664, 4.818, 21.102], [-13.323, 3.402, 21.112], [-0.018, 2.08, 21.179], [-13.28, 0.546, 21.134], [0.034, 4.906, 21.18], [-2.723, 3.512, 21.19], [-5.371, 2.069, 21.182], [-2.69, 0.666, 21.207], [-5.375, 4.898, 21.158], [-8.018, 3.437, 21.145], [-8.011, 0.585, 21.139], [-11.623, 3.425, 23.458], [-11.622, 0.577, 23.469], [-14.26, 4.814, 23.475], [-0.993, 3.493, 23.469], [-14.281, 1.982, 23.414], [-0.976, 0.642, 23.484], [-3.688, 4.915, 23.512], [-6.332, 3.491, 23.498], [-3.678, 2.082, 23.491], [-6.347, 0.65, 23.496], [-8.982, 4.876, 23.482], [-8.974, 2.043, 23.455]]}}], "notes_on_the_results": {"notes": ["in cells 1, 2 and 3 the two interfaces together are rich in the semiconductor's anions, as the search could choose among a face's endings and add atoms; a real contact with fewer to draw on could have another barrier", "the search could add or remove atoms at the chemical potentials given, as if from a reservoir, and the interface energy includes what that gained; had the two crystals been their only source, with pure elements left over, the same cells would give 1.01 J/m², or less if those elements reacted in turn"]}, "run_times": ["structure search with the learned potential PET-MAD, 4 runs (92 to 183 atoms): 356 to 991 s each on 16 vCPUs (AMD EPYC, Intel Xeon).", "r²SCAN relaxation in our DFT code, 4 runs (92 to 183 atoms): 84 to 302 s each on 16 vCPUs (AMD EPYC, Intel Xeon).", "r²SCAN single point in our DFT code (92 atoms): 353 s on 16 vCPUs (AMD EPYC).", "r²SCAN single point in our DFT code, 2 runs (126 to 139 atoms): 192 to 200 s each on 16 vCPUs (AMD EPYC).", "r²SCAN single point in our DFT code (183 atoms): 213 s on 60 vCPUs (AMD EPYC)."]}